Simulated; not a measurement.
{"material": "amorphous Hf₀.₈Si₀.₂O₁.₂₂N₀.₅₂ on GaN", "family": "amorphous insulators on GaN and silicon carbide", "design": {"channel": "GaN", "host": "Hf", "guest": "Si", "share": 0.2, "nitrogen": 0.3}, "what": "one periodic stack of amorphous Hf₀.₈Si₀.₂O₁.₂₂N₀.₅₂ and GaN(0001), with two interfaces", "formula": "Ga120Hf33H18N144O55Si8", "method": "Quenched from the melt with the learned potential PET-MAD, and partly relaxed in r²SCAN with the channel's inner planes held. The barriers use this stack's line-up, HSE06 edges for the channel, and dielectric-dependent PBE0 edges for the vibrating glass. The channel is two mirrored halves, whose backs are capped with hydrogen and face each other across a gap.", "check_against_measurements": {"summary": "Barriers for holes were compared with 18 photoemission values from three groups, mostly of simple oxides on GaN. A change of insulator within one group's values was 0.63 eV off, against 1.03 eV for predicting no change, but among the metal oxides alone it was hardly better than predicting no change. Barriers for electrons failed the same check (1.6 eV off, no better than no change), and oxynitrides, the interface's own dipole and the other properties are unchecked.", "properties": {"barrier for holes": {"bar": "missed, with an error in a change of 0.63 eV, where 0.5 was allowed and predicting no change gives 1.03", "least_change_taken_as_resolved": "0.65 eV"}}, "failed": {"barrier for electrons": "an error in a change of 1.63 eV, against a bar of 0.50 and 1.60 for predicting no change"}}, "known_limit": "Against 12 measured cases on GaN and SiC, ten of this method's conduction edges were within about 0.8 eV, as often high as low. MgO's was about 3 eV too low, and that of an oxide of Al and Ti 1.5 eV too high. So a change in the barrier for electrons between insulators was no better than predicting none.", "caveats": ["By our own rule, a cell is partly crystallised if its cations' strongest Bragg peak is over half a perfect crystal's. Glassy ones have 0.15 to 0.4 of it, and some lie between.", "The hybrid's gaps of these glasses can miss those of real films by about 2 eV either way. Silica's is 9.9 eV against a measured 8.9 (Afanas'ev and Stesmans, 2000), and MgO's barriers on GaN are 2.3 eV for holes and 0.1 for electrons, against a measured 1.2 and 2.8 (Supardan and colleagues, 2019)."], "against_photoemission": "This very pair wasn't compared. In the check's HfO₂ on GaN, the barrier for holes is 0.31 eV above the median of 2 series of measurements (whose values span 1.3 eV). Nitrogen moves the valence edge, and this design may miss by another amount.", "quench_ps": 13.8, "partly_crystallised": false, "strongest_bragg_peak_of_the_cations": 0.239, "barriers_ev": {"electrons": 1.36, "holes": 0.222}, "r2scan_gap_at_one_k_point_ev": 2.059, "largest_force_left_ev_angstrom": 0.079, "structure_from_learned_potential": {"lattice_angstrom": [[9.567, 5.524, 0.0], [-9.567, 5.524, 0.0], [0.0, 0.0, 44.493]], "sites_fractional": [["Ga", 0.9985, 0.502, 0.628], ["Ga", 0.1631, 0.8309, 0.6319], ["Ga", 0.9982, 0.9969, 0.6276], ["Ga", 0.1657, 0.3328, 0.6287], ["Ga", 0.331, 0.6667, 0.6292], ["Ga", 0.3276, 0.1654, 0.6307], ["Ga", 0.4983, 0.5034, 0.632], ["Ga", 0.6623, 0.8308, 0.6343], ["Ga", 0.4984, 0.0025, 0.6315], ["Ga", 0.6633, 0.3386, 0.6328], ["Ga", 0.8322, 0.6694, 0.6306], ["Ga", 0.836, 0.1667, 0.6302], ["N", 0.1657, 0.6667, 0.6155], ["N", 0.3311, 0.9988, 0.6169], ["N", 0.1654, 0.167, 0.6149], ["N", 0.3323, 0.501, 0.6162], ["N", 0.4976, 0.8356, 0.6171], ["N", 0.4962, 0.3336, 0.617], ["N", 0.665, 0.6701, 0.6162], ["N", 0.8282, 0.9982, 0.617], ["N", 0.6686, 0.1711, 0.6183], ["N", 0.8303, 0.4991, 0.6162], ["N", 0.9992, 0.8289, 0.615], ["N", 0.997, 0.3334, 0.6159], ["Ga", 0.1671, 0.6675, 0.5718], ["Ga", 0.3329, 0.9994, 0.5728], ["Ga", 0.1672, 0.1666, 0.5716], ["Ga", 0.3342, 0.5004, 0.5721], ["Ga", 0.5005, 0.8341, 0.5728], ["Ga", 0.4997, 0.3337, 0.5729], ["Ga", 0.6665, 0.6676, 0.5728], ["Ga", 0.8315, 0.9989, 0.5725], ["Ga", 0.6669, 0.1678, 0.573], ["Ga", 0.8321, 0.4998, 0.5723], ["Ga", 0.9999, 0.8317, 0.5718], ["Ga", 0.9994, 0.3331, 0.5717], ["N", 0.0, 0.5, 0.5579], ["N", 0.1667, 0.8333, 0.5579], ["N", 0.0, 0.0, 0.5579], ["N", 0.1667, 0.3333, 0.5579], ["N", 0.3333, 0.6667, 0.5579], ["N", 0.3333, 0.1667, 0.5579], ["N", 0.5, 0.5, 0.5579], ["N", 0.6667, 0.8333, 0.5579], ["N", 0.5, 0.0, 0.5579], ["N", 0.6667, 0.3333, 0.5579], ["N", 0.8333, 0.6667, 0.5579], ["N", 0.8333, 0.1667, 0.5579], ["Ga", 0.0, 0.5, 0.5139], ["Ga", 0.1667, 0.8333, 0.5139], ["Ga", 0.0, 0.0, 0.5139], ["Ga", 0.1667, 0.3333, 0.5139], ["Ga", 0.3333, 0.6667, 0.5139], ["Ga", 0.3333, 0.1667, 0.5139], ["Ga", 0.5, 0.5, 0.5139], ["Ga", 0.6667, 0.8333, 0.5139], ["Ga", 0.5, 0.0, 0.5139], ["Ga", 0.6667, 0.3333, 0.5139], ["Ga", 0.8333, 0.6667, 0.5139], ["Ga", 0.8333, 0.1667, 0.5139], ["N", 0.1667, 0.6667, 0.4995], ["N", 0.3333, 1.0, 0.4995], ["N", 0.1667, 0.1667, 0.4995], ["N", 0.3333, 0.5, 0.4995], ["N", 0.5, 0.8333, 0.4995], ["N", 0.5, 0.3333, 0.4995], ["N", 0.6667, 0.6667, 0.4995], ["N", 0.8333, 1.0, 0.4995], ["N", 0.6667, 0.1667, 0.4995], ["N", 0.8333, 0.5, 0.4995], ["N", 0.0, 0.8333, 0.4995], ["N", 1.0, 0.3333, 0.4995], ["Ga", 0.1667, 0.6667, 0.4555], ["Ga", 0.3333, 1.0, 0.4555], ["Ga", 0.1667, 0.1667, 0.4555], ["Ga", 0.3333, 0.5, 0.4555], ["Ga", 0.5, 0.8333, 0.4555], ["Ga", 0.5, 0.3333, 0.4555], ["Ga", 0.6667, 0.6667, 0.4555], ["Ga", 0.8333, 1.0, 0.4555], ["Ga", 0.6667, 0.1667, 0.4555], ["Ga", 0.8333, 0.5, 0.4555], ["Ga", 0.0, 0.8333, 0.4555], ["Ga", 1.0, 0.3333, 0.4555], ["N", 0.0, 0.5, 0.4411], ["N", 0.1667, 0.8333, 0.4411], ["N", 0.0, 0.0, 0.4411], ["N", 0.1667, 0.3333, 0.4411], ["N", 0.3333, 0.6667, 0.4411], ["N", 0.3333, 0.1667, 0.4411], ["N", 0.5, 0.5, 0.4411], ["N", 0.6667, 0.8333, 0.4411], ["N", 0.5, 0.0, 0.4411], ["N", 0.6667, 0.3333, 0.4411], ["N", 0.8333, 0.6667, 0.4411], ["N", 0.8333, 0.1667, 0.4411], ["Ga", 0.0, 0.5, 0.3971], ["Ga", 0.1667, 0.8333, 0.3971], ["Ga", 0.0, 0.0, 0.3971], ["Ga", 0.1667, 0.3333, 0.3971], ["Ga", 0.3333, 0.6667, 0.3971], ["Ga", 0.3333, 0.1667, 0.3971], ["Ga", 0.5, 0.5, 0.3971], ["Ga", 0.6667, 0.8333, 0.3971], ["Ga", 0.5, 0.0, 0.3971], ["Ga", 0.6667, 0.3333, 0.3971], ["Ga", 0.8333, 0.6667, 0.3971], ["Ga", 0.8333, 0.1667, 0.3971], ["N", 0.1667, 0.6667, 0.3827], ["N", 0.3333, 1.0, 0.3827], ["N", 0.1667, 0.1667, 0.3827], ["N", 0.3333, 0.5, 0.3827], ["N", 0.5, 0.8333, 0.3827], ["N", 0.5, 0.3333, 0.3827], ["N", 0.6667, 0.6667, 0.3827], ["N", 0.8333, 1.0, 0.3827], ["N", 0.6667, 0.1667, 0.3827], ["N", 0.8333, 0.5, 0.3827], ["N", 0.0, 0.8333, 0.3827], ["N", 1.0, 0.3333, 0.3827], ["H", 0.3333, 1.0, 0.3598], ["H", 0.1667, 0.1667, 0.3598], ["H", 0.3333, 0.5, 0.3598], ["H", 0.5, 0.8333, 0.3598], ["H", 0.6667, 0.6667, 0.3598], ["H", 0.6667, 0.1667, 0.3598], ["H", 0.8333, 0.5, 0.3598], ["H", 0.0, 0.8333, 0.3598], ["H", 1.0, 0.3333, 0.3598], ["Ga", 0.0013, 0.4984, 0.9996], ["Ga", 0.1701, 0.8285, 0.9972], ["Ga", 0.001, 0.9979, 0.0011], ["Ga", 0.1663, 0.3286, 0.001], ["Ga", 0.3314, 0.661, 0.0026], ["Ga", 0.3328, 0.1617, 0.0023], ["Ga", 0.4964, 0.4922, 0.0016], ["Ga", 0.667, 0.8271, 0.9997], ["Ga", 0.5001, 0.9942, 0.9999], ["Ga", 0.661, 0.328, 0.001], ["Ga", 0.8383, 0.6638, 0.9997], ["Ga", 0.8343, 0.1632, 0.0016], ["N", 0.1638, 0.6637, 0.0148], ["N", 0.3336, 0.9935, 0.0141], ["N", 0.1667, 0.1632, 0.0157], ["N", 0.3333, 0.4954, 0.0153], ["N", 0.5035, 0.8301, 0.0145], ["N", 0.4974, 0.3287, 0.016], ["N", 0.6681, 0.6612, 0.0133], ["N", 0.8313, 0.9941, 0.0149], ["N", 0.6655, 0.1623, 0.0145], ["N", 0.832, 0.4948, 0.0135], ["N", 0.0033, 0.8296, 0.0137], ["N", 0.999, 0.332, 0.0149], ["Ga", 0.1657, 0.6667, 0.0584], ["Ga", 0.333, 0.9982, 0.0582], ["Ga", 0.1667, 0.1665, 0.059], ["Ga", 0.3332, 0.4992, 0.0589], ["Ga", 0.5012, 0.8336, 0.0585], ["Ga", 0.4998, 0.3328, 0.0593], ["Ga", 0.6673, 0.6664, 0.0581], ["Ga", 0.8329, 0.999, 0.0587], ["Ga", 0.6663, 0.1659, 0.0584], ["Ga", 0.8335, 0.4993, 0.0581], ["Ga", 0.0011, 0.8328, 0.0579], ["Ga", 0.0, 0.3338, 0.0586], ["N", 0.0, 0.5, 0.0728], ["N", 0.1667, 0.8333, 0.0728], ["N", 0.0, 0.0, 0.0728], ["N", 0.1667, 0.3333, 0.0728], ["N", 0.3333, 0.6667, 0.0728], ["N", 0.3333, 0.1667, 0.0728], ["N", 0.5, 0.5, 0.0728], ["N", 0.6667, 0.8333, 0.0728], ["N", 0.5, 0.0, 0.0728], ["N", 0.6667, 0.3333, 0.0728], ["N", 0.8333, 0.6667, 0.0728], ["N", 0.8333, 0.1667, 0.0728], ["Ga", 0.0, 0.5, 0.1167], ["Ga", 0.1667, 0.8333, 0.1167], ["Ga", 0.0, 0.0, 0.1167], ["Ga", 0.1667, 0.3333, 0.1167], ["Ga", 0.3333, 0.6667, 0.1167], ["Ga", 0.3333, 0.1667, 0.1167], ["Ga", 0.5, 0.5, 0.1167], ["Ga", 0.6667, 0.8333, 0.1167], ["Ga", 0.5, 0.0, 0.1167], ["Ga", 0.6667, 0.3333, 0.1167], ["Ga", 0.8333, 0.6667, 0.1167], ["Ga", 0.8333, 0.1667, 0.1167], ["N", 0.1667, 0.6667, 0.1311], ["N", 0.3333, 1.0, 0.1311], ["N", 0.1667, 0.1667, 0.1311], ["N", 0.3333, 0.5, 0.1311], ["N", 0.5, 0.8333, 0.1311], ["N", 0.5, 0.3333, 0.1311], ["N", 0.6667, 0.6667, 0.1311], ["N", 0.8333, 1.0, 0.1311], ["N", 0.6667, 0.1667, 0.1311], ["N", 0.8333, 0.5, 0.1311], ["N", 0.0, 0.8333, 0.1311], ["N", 1.0, 0.3333, 0.1311], ["Ga", 0.1667, 0.6667, 0.1751], ["Ga", 0.3333, 1.0, 0.1751], ["Ga", 0.1667, 0.1667, 0.1751], ["Ga", 0.3333, 0.5, 0.1751], ["Ga", 0.5, 0.8333, 0.1751], ["Ga", 0.5, 0.3333, 0.1751], ["Ga", 0.6667, 0.6667, 0.1751], ["Ga", 0.8333, 1.0, 0.1751], ["Ga", 0.6667, 0.1667, 0.1751], ["Ga", 0.8333, 0.5, 0.1751], ["Ga", 0.0, 0.8333, 0.1751], ["Ga", 1.0, 0.3333, 0.1751], ["N", 0.0, 0.5, 0.1895], ["N", 0.1667, 0.8333, 0.1895], ["N", 0.0, 0.0, 0.1895], ["N", 0.1667, 0.3333, 0.1895], ["N", 0.3333, 0.6667, 0.1895], ["N", 0.3333, 0.1667, 0.1895], ["N", 0.5, 0.5, 0.1895], ["N", 0.6667, 0.8333, 0.1895], ["N", 0.5, 0.0, 0.1895], ["N", 0.6667, 0.3333, 0.1895], ["N", 0.8333, 0.6667, 0.1895], ["N", 0.8333, 0.1667, 0.1895], ["Ga", 0.0, 0.5, 0.2335], ["Ga", 0.1667, 0.8333, 0.2335], ["Ga", 0.0, 0.0, 0.2335], ["Ga", 0.1667, 0.3333, 0.2335], ["Ga", 0.3333, 0.6667, 0.2335], ["Ga", 0.3333, 0.1667, 0.2335], ["Ga", 0.5, 0.5, 0.2335], ["Ga", 0.6667, 0.8333, 0.2335], ["Ga", 0.5, 0.0, 0.2335], ["Ga", 0.6667, 0.3333, 0.2335], ["Ga", 0.8333, 0.6667, 0.2335], ["Ga", 0.8333, 0.1667, 0.2335], ["N", 0.1667, 0.6667, 0.2479], ["N", 0.3333, 1.0, 0.2479], ["N", 0.1667, 0.1667, 0.2479], ["N", 0.3333, 0.5, 0.2479], ["N", 0.5, 0.8333, 0.2479], ["N", 0.5, 0.3333, 0.2479], ["N", 0.6667, 0.6667, 0.2479], ["N", 0.8333, 1.0, 0.2479], ["N", 0.6667, 0.1667, 0.2479], ["N", 0.8333, 0.5, 0.2479], ["N", 0.0, 0.8333, 0.2479], ["N", 1.0, 0.3333, 0.2479], ["H", 0.3333, 1.0, 0.2708], ["H", 0.1667, 0.1667, 0.2708], ["H", 0.3333, 0.5, 0.2708], ["H", 0.5, 0.8333, 0.2708], ["H", 0.6667, 0.6667, 0.2708], ["H", 0.6667, 0.1667, 0.2708], ["H", 0.8333, 0.5, 0.2708], ["H", 0.0, 0.8333, 0.2708], ["H", 1.0, 0.3333, 0.2708], ["Hf", 0.1708, 0.4702, 0.7541], ["Hf", 0.6963, 0.3286, 0.7604], ["Hf", 0.1864, 0.2757, 0.8797], ["O", 0.3264, 0.157, 0.9605], ["O", 0.9683, 0.1502, 0.9062], ["Hf", 0.477, 0.1724, 0.699], ["Si", 0.5234, 0.0719, 0.8834], ["O", 0.0129, 0.8453, 0.9094], ["Hf", 0.1213, 0.9533, 0.696], ["N", 0.1789, 0.8323, 0.953], ["O", 0.5609, 0.7274, 0.8455], ["O", 0.2434, 0.6765, 0.778], ["O", 0.8328, 0.3236, 0.9094], ["O", 0.5347, 0.2121, 0.7931], ["Si", 0.2586, 0.5863, 0.8908], ["O", 0.0045, 0.5068, 0.956], ["O", 0.3025, 0.6518, 0.6729], ["N", 0.6257, 0.8349, 0.6757], ["O", 0.0198, 0.3508, 0.718], ["O", 0.8802, 0.9347, 0.7908], ["O", 0.3286, 0.678, 0.9628], ["Si", 0.6056, 0.853, 0.7546], ["O", 0.2653, 0.4773, 0.7969], ["O", 0.6017, 0.7107, 0.7436], ["O", 0.865, 0.18, 0.6779], ["O", 0.4097, 0.6873, 0.907], ["O", 0.5037, 0.2917, 0.7391], ["O", 0.8466, 0.947, 0.8644], ["O", 0.7452, 0.0659, 0.8301], ["Si", 0.1603, 0.6586, 0.6851], ["O", 0.7468, 0.2033, 0.7844], ["Hf", 0.4681, 0.6529, 0.6992], ["Hf", 0.5132, 0.4965, 0.7569], ["N", 0.9671, 0.8565, 0.7293], ["Si", 0.0925, 0.64, 0.7962], ["N", 0.138, 0.0803, 0.7744], ["Hf", 0.1554, 0.0031, 0.9364], ["Hf", 0.3405, 0.1267, 0.7679], ["O", 0.264, 0.0916, 0.8193], ["Hf", 0.4978, 0.5384, 0.8671], ["O", 0.3953, 0.8548, 0.8339], ["Hf", 0.2255, 0.813, 0.8601], ["N", 0.1776, 0.6841, 0.8985], ["O", 0.6773, 0.1995, 0.7213], ["Hf", 0.8716, 0.6567, 0.7475], ["N", 0.042, 0.2272, 0.8408], ["Hf", 0.4509, 0.3066, 0.9295], ["N", 0.0404, 0.747, 0.7814], ["N", 0.6553, 0.0483, 0.8973], ["N", 0.4903, 0.8599, 0.7286], ["Hf", 0.0193, 0.3449, 0.9353], ["O", 0.5557, 0.5966, 0.7999], ["O", 0.3187, 0.1408, 0.6726], ["Hf", 0.6695, 0.6288, 0.9365], ["Hf", 0.8449, 0.3685, 0.6988], ["Hf", 0.8431, 0.0008, 0.9378], ["N", 0.7196, 0.518, 0.78], ["Hf", 0.4554, 0.2586, 0.8306], ["O", 0.6718, 0.5523, 0.722], ["Hf", 0.7487, 0.4079, 0.8785], ["O", 0.3996, 0.4255, 0.9031], ["O", 0.0464, 0.2677, 0.7762], ["N", 0.8655, 0.4787, 0.7342], ["O", 0.0613, 0.1405, 0.7132], ["N", 0.8327, 0.158, 0.9583], ["Hf", 0.3596, 0.811, 0.9327], ["Hf", 0.1961, 0.2665, 0.8069], ["Hf", 0.8413, 0.1476, 0.8716], ["O", 0.5367, 0.2006, 0.9059], ["O", 0.5267, 0.0445, 0.6739], ["Hf", 0.0178, 0.6691, 0.9281], ["O", 0.3912, 0.3259, 0.7861], ["Si", 0.6912, 0.5775, 0.8134], ["O", 0.15, 0.3257, 0.6692], ["O", 0.8429, 0.6536, 0.9561], ["N", 0.6301, 0.464, 0.8446], ["Hf", 0.9203, 0.2818, 0.8102], ["O", 0.017, 0.5163, 0.6716], ["N", 0.157, 0.8038, 0.6748], ["O", 0.0853, 0.8724, 0.8505], ["O", 0.0088, 0.9789, 0.667], ["O", 0.6207, 0.2968, 0.9603], ["N", 0.6609, 0.3635, 0.6768], ["O", 0.9967, 0.4725, 0.7894], ["O", 0.1533, 0.3327, 0.9607], ["Si", 0.6636, 0.5232, 0.6854], ["N", 0.3385, 0.3464, 0.8467], ["Hf", 0.9617, 0.0188, 0.7487], ["O", 0.648, 0.4559, 0.9123], ["Hf", 0.0467, 0.9089, 0.806], ["O", 0.8465, 0.3242, 0.8501], ["N", 1.0, 0.004, 0.9589], ["Hf", 0.7319, 0.8725, 0.8237], ["O", 0.1292, 0.6534, 0.8313], ["O", 0.7544, 0.9849, 0.7403], ["N", 0.8214, 0.7337, 0.8272], ["O", 0.3778, 0.9646, 0.7805], ["O", 0.3683, 0.9447, 0.8928], ["Hf", 0.6552, 0.998, 0.6994], ["Hf", 0.5527, 0.039, 0.8097], ["O", 0.6917, 0.6947, 0.8941], ["Si", 0.0334, 0.2462, 0.6936], ["N", 0.5165, 0.5255, 0.6743], ["Hf", 0.8834, 0.7836, 0.8716], ["N", 0.1474, 0.4196, 0.8994], ["O", 0.5065, 0.4785, 0.9595], ["O", 0.8101, 0.6443, 0.6714], ["N", 0.5351, 0.14, 0.8493], ["N", 0.5722, 0.8596, 0.7914], ["O", 0.5084, 0.9883, 0.9568], ["N", 0.3082, 0.016, 0.7263], ["N", 0.3461, 0.5002, 0.7346], ["O", 0.3125, 0.578, 0.8565], ["Hf", 0.3095, 0.8428, 0.7437], ["O", 0.2473, 0.1577, 0.9054], ["Hf", 0.671, 0.1722, 0.9375], ["Hf", 0.3966, 0.6761, 0.8154], ["O", 0.174, 0.6489, 0.7218], ["O", 0.8948, 0.6011, 0.8856], ["O", 0.6872, 0.8129, 0.956]]}, "structure_after_r2scan": {"lattice_angstrom": [[9.567, 5.524, 0.0], [-9.567, 5.524, 0.0], [0.0, 0.0, 44.493]], "sites_fractional": [["Ga", 0.0004, 0.5036, 0.6277], ["Ga", 0.1651, 0.8329, 0.6316], ["Ga", 0.0002, 0.9988, 0.6274], ["Ga", 0.1675, 0.3342, 0.6286], ["Ga", 0.333, 0.6685, 0.629], ["Ga", 0.3297, 0.1676, 0.6304], ["Ga", 0.5001, 0.5047, 0.6318], ["Ga", 0.664, 0.8327, 0.634], ["Ga", 0.5, 0.0044, 0.6314], ["Ga", 0.6651, 0.3405, 0.6328], ["Ga", 0.8335, 0.6708, 0.6305], ["Ga", 0.8381, 0.1683, 0.6304], ["N", 0.1675, 0.6683, 0.6152], ["N", 0.333, 0.0009, 0.6167], ["N", 0.1674, 0.169, 0.6146], ["N", 0.334, 0.5027, 0.616], ["N", 0.4988, 0.8374, 0.6168], ["N", 0.4981, 0.3353, 0.6168], ["N", 0.6669, 0.6716, 0.616], ["N", 0.8302, 0.0, 0.6167], ["N", 0.6707, 0.1728, 0.6182], ["N", 0.8324, 0.5012, 0.616], ["N", 0.0006, 0.8305, 0.6149], ["N", 0.9991, 0.3351, 0.6158], ["Ga", 0.1672, 0.6677, 0.5717], ["Ga", 0.3331, 0.9998, 0.5728], ["Ga", 0.1675, 0.167, 0.5716], ["Ga", 0.3344, 0.5006, 0.5722], ["Ga", 0.5007, 0.8344, 0.5728], ["Ga", 0.4998, 0.3339, 0.5729], ["Ga", 0.6668, 0.6679, 0.5728], ["Ga", 0.8317, 0.9991, 0.5726], ["Ga", 0.6673, 0.1681, 0.5732], ["Ga", 0.8323, 0.5001, 0.5723], ["Ga", 1.0, 0.8318, 0.5719], ["Ga", 0.9996, 0.3331, 0.5718], ["N", 0.0, 0.5, 0.5579], ["N", 0.1667, 0.8333, 0.5579], ["N", 0.0, 0.0, 0.5579], ["N", 0.1667, 0.3333, 0.5579], ["N", 0.3333, 0.6667, 0.5579], ["N", 0.3333, 0.1667, 0.5579], ["N", 0.5, 0.5, 0.5579], ["N", 0.6667, 0.8333, 0.5579], ["N", 0.5, 0.0, 0.5579], ["N", 0.6667, 0.3333, 0.5579], ["N", 0.8333, 0.6667, 0.5579], ["N", 0.8333, 0.1667, 0.5579], ["Ga", 0.0, 0.5, 0.5139], ["Ga", 0.1667, 0.8333, 0.5139], ["Ga", 0.0, 0.0, 0.5139], ["Ga", 0.1667, 0.3333, 0.5139], ["Ga", 0.3333, 0.6667, 0.5139], ["Ga", 0.3333, 0.1667, 0.5139], ["Ga", 0.5, 0.5, 0.5139], ["Ga", 0.6667, 0.8333, 0.5139], ["Ga", 0.5, 0.0, 0.5139], ["Ga", 0.6667, 0.3333, 0.5139], ["Ga", 0.8333, 0.6667, 0.5139], ["Ga", 0.8333, 0.1667, 0.5139], ["N", 0.1667, 0.6667, 0.4995], ["N", 0.3333, 1.0, 0.4995], ["N", 0.1667, 0.1667, 0.4995], ["N", 0.3333, 0.5, 0.4995], ["N", 0.5, 0.8333, 0.4995], ["N", 0.5, 0.3333, 0.4995], ["N", 0.6667, 0.6667, 0.4995], ["N", 0.8333, 1.0, 0.4995], ["N", 0.6667, 0.1667, 0.4995], ["N", 0.8333, 0.5, 0.4995], ["N", 0.0, 0.8333, 0.4995], ["N", 1.0, 0.3333, 0.4995], ["Ga", 0.1667, 0.6667, 0.4555], ["Ga", 0.3333, 1.0, 0.4555], ["Ga", 0.1667, 0.1667, 0.4555], ["Ga", 0.3333, 0.5, 0.4555], ["Ga", 0.5, 0.8333, 0.4555], ["Ga", 0.5, 0.3333, 0.4555], ["Ga", 0.6667, 0.6667, 0.4555], ["Ga", 0.8333, 1.0, 0.4555], ["Ga", 0.6667, 0.1667, 0.4555], ["Ga", 0.8333, 0.5, 0.4555], ["Ga", 0.0, 0.8333, 0.4555], ["Ga", 1.0, 0.3333, 0.4555], ["N", 0.0, 0.5, 0.4411], ["N", 0.1667, 0.8333, 0.4411], ["N", 0.0, 0.0, 0.4411], ["N", 0.1667, 0.3333, 0.4411], ["N", 0.3333, 0.6667, 0.4411], ["N", 0.3333, 0.1667, 0.4411], ["N", 0.5, 0.5, 0.4411], ["N", 0.6667, 0.8333, 0.4411], ["N", 0.5, 0.0, 0.4411], ["N", 0.6667, 0.3333, 0.4411], ["N", 0.8333, 0.6667, 0.4411], ["N", 0.8333, 0.1667, 0.4411], ["Ga", 0.0, 0.5, 0.3971], ["Ga", 0.1667, 0.8333, 0.3971], ["Ga", 0.0, 0.0, 0.3971], ["Ga", 0.1667, 0.3333, 0.3971], ["Ga", 0.3333, 0.6667, 0.3971], ["Ga", 0.3333, 0.1667, 0.3971], ["Ga", 0.5, 0.5, 0.3971], ["Ga", 0.6667, 0.8333, 0.3971], ["Ga", 0.5, 0.0, 0.3971], ["Ga", 0.6667, 0.3333, 0.3971], ["Ga", 0.8333, 0.6667, 0.3971], ["Ga", 0.8333, 0.1667, 0.3971], ["N", 0.1667, 0.6667, 0.3827], ["N", 0.3333, 1.0, 0.3827], ["N", 0.1667, 0.1667, 0.3827], ["N", 0.3333, 0.5, 0.3827], ["N", 0.5, 0.8333, 0.3827], ["N", 0.5, 0.3333, 0.3827], ["N", 0.6667, 0.6667, 0.3827], ["N", 0.8333, 1.0, 0.3827], ["N", 0.6667, 0.1667, 0.3827], ["N", 0.8333, 0.5, 0.3827], ["N", 0.0, 0.8333, 0.3827], ["N", 1.0, 0.3333, 0.3827], ["H", 0.3333, 1.0, 0.3598], ["H", 0.1667, 0.1667, 0.3598], ["H", 0.3333, 0.5, 0.3598], ["H", 0.5, 0.8333, 0.3598], ["H", 0.6667, 0.6667, 0.3598], ["H", 0.6667, 0.1667, 0.3598], ["H", 0.8333, 0.5, 0.3598], ["H", 0.0, 0.8333, 0.3598], ["H", 1.0, 0.3333, 0.3598], ["Ga", 0.003, 0.5019, 0.9998], ["Ga", 0.1699, 0.8308, 0.9966], ["Ga", 0.0017, 0.0001, 0.0006], ["Ga", 0.1663, 0.3311, 0.001], ["Ga", 0.3324, 0.6643, 0.0022], ["Ga", 0.3333, 0.1643, 0.0017], ["Ga", 0.4963, 0.4946, 0.0012], ["Ga", 0.6678, 0.83, 0.9994], ["Ga", 0.5005, 0.9966, 0.9995], ["Ga", 0.6602, 0.3302, 0.0006], ["Ga", 0.838, 0.6657, 0.9991], ["Ga", 0.8349, 0.1657, 0.0011], ["N", 0.1652, 0.6669, 0.0149], ["N", 0.3341, 0.9961, 0.0138], ["N", 0.1674, 0.1655, 0.0155], ["N", 0.3337, 0.4983, 0.0152], ["N", 0.5046, 0.8331, 0.0145], ["N", 0.4972, 0.3311, 0.0159], ["N", 0.6684, 0.6634, 0.0133], ["N", 0.8324, 0.9968, 0.0147], ["N", 0.6658, 0.1647, 0.0143], ["N", 0.8321, 0.4968, 0.0133], ["N", 0.0031, 0.8312, 0.0135], ["N", 0.9991, 0.3345, 0.0149], ["Ga", 0.1659, 0.6673, 0.0583], ["Ga", 0.333, 0.9986, 0.0579], ["Ga", 0.1667, 0.1667, 0.0588], ["Ga", 0.3333, 0.4996, 0.0587], ["Ga", 0.5014, 0.8341, 0.0583], ["Ga", 0.4995, 0.3329, 0.0591], ["Ga", 0.6674, 0.6666, 0.0579], ["Ga", 0.8331, 0.9994, 0.0584], ["Ga", 0.6663, 0.1661, 0.0582], ["Ga", 0.8334, 0.4997, 0.0578], ["Ga", 0.0011, 0.833, 0.0576], ["Ga", 0.9999, 0.3339, 0.0585], ["N", 0.0, 0.5, 0.0728], ["N", 0.1667, 0.8333, 0.0728], ["N", 0.0, 0.0, 0.0728], ["N", 0.1667, 0.3333, 0.0728], ["N", 0.3333, 0.6667, 0.0728], ["N", 0.3333, 0.1667, 0.0728], ["N", 0.5, 0.5, 0.0728], ["N", 0.6667, 0.8333, 0.0728], ["N", 0.5, 0.0, 0.0728], ["N", 0.6667, 0.3333, 0.0728], ["N", 0.8333, 0.6667, 0.0728], ["N", 0.8333, 0.1667, 0.0728], ["Ga", 0.0, 0.5, 0.1167], ["Ga", 0.1667, 0.8333, 0.1167], ["Ga", 0.0, 0.0, 0.1167], ["Ga", 0.1667, 0.3333, 0.1167], ["Ga", 0.3333, 0.6667, 0.1167], ["Ga", 0.3333, 0.1667, 0.1167], ["Ga", 0.5, 0.5, 0.1167], ["Ga", 0.6667, 0.8333, 0.1167], ["Ga", 0.5, 0.0, 0.1167], ["Ga", 0.6667, 0.3333, 0.1167], ["Ga", 0.8333, 0.6667, 0.1167], ["Ga", 0.8333, 0.1667, 0.1167], ["N", 0.1667, 0.6667, 0.1311], ["N", 0.3333, 1.0, 0.1311], ["N", 0.1667, 0.1667, 0.1311], ["N", 0.3333, 0.5, 0.1311], ["N", 0.5, 0.8333, 0.1311], ["N", 0.5, 0.3333, 0.1311], ["N", 0.6667, 0.6667, 0.1311], ["N", 0.8333, 1.0, 0.1311], ["N", 0.6667, 0.1667, 0.1311], ["N", 0.8333, 0.5, 0.1311], ["N", 0.0, 0.8333, 0.1311], ["N", 1.0, 0.3333, 0.1311], ["Ga", 0.1667, 0.6667, 0.1751], ["Ga", 0.3333, 1.0, 0.1751], ["Ga", 0.1667, 0.1667, 0.1751], ["Ga", 0.3333, 0.5, 0.1751], ["Ga", 0.5, 0.8333, 0.1751], ["Ga", 0.5, 0.3333, 0.1751], ["Ga", 0.6667, 0.6667, 0.1751], ["Ga", 0.8333, 1.0, 0.1751], ["Ga", 0.6667, 0.1667, 0.1751], ["Ga", 0.8333, 0.5, 0.1751], ["Ga", 0.0, 0.8333, 0.1751], ["Ga", 1.0, 0.3333, 0.1751], ["N", 0.0, 0.5, 0.1895], ["N", 0.1667, 0.8333, 0.1895], ["N", 0.0, 0.0, 0.1895], ["N", 0.1667, 0.3333, 0.1895], ["N", 0.3333, 0.6667, 0.1895], ["N", 0.3333, 0.1667, 0.1895], ["N", 0.5, 0.5, 0.1895], ["N", 0.6667, 0.8333, 0.1895], ["N", 0.5, 0.0, 0.1895], ["N", 0.6667, 0.3333, 0.1895], ["N", 0.8333, 0.6667, 0.1895], ["N", 0.8333, 0.1667, 0.1895], ["Ga", 0.0, 0.5, 0.2335], ["Ga", 0.1667, 0.8333, 0.2335], ["Ga", 0.0, 0.0, 0.2335], ["Ga", 0.1667, 0.3333, 0.2335], ["Ga", 0.3333, 0.6667, 0.2335], ["Ga", 0.3333, 0.1667, 0.2335], ["Ga", 0.5, 0.5, 0.2335], ["Ga", 0.6667, 0.8333, 0.2335], ["Ga", 0.5, 0.0, 0.2335], ["Ga", 0.6667, 0.3333, 0.2335], ["Ga", 0.8333, 0.6667, 0.2335], ["Ga", 0.8333, 0.1667, 0.2335], ["N", 0.1667, 0.6667, 0.2479], ["N", 0.3333, 1.0, 0.2479], ["N", 0.1667, 0.1667, 0.2479], ["N", 0.3333, 0.5, 0.2479], ["N", 0.5, 0.8333, 0.2479], ["N", 0.5, 0.3333, 0.2479], ["N", 0.6667, 0.6667, 0.2479], ["N", 0.8333, 1.0, 0.2479], ["N", 0.6667, 0.1667, 0.2479], ["N", 0.8333, 0.5, 0.2479], ["N", 0.0, 0.8333, 0.2479], ["N", 1.0, 0.3333, 0.2479], ["H", 0.3333, 1.0, 0.2708], ["H", 0.1667, 0.1667, 0.2708], ["H", 0.3333, 0.5, 0.2708], ["H", 0.5, 0.8333, 0.2708], ["H", 0.6667, 0.6667, 0.2708], ["H", 0.6667, 0.1667, 0.2708], ["H", 0.8333, 0.5, 0.2708], ["H", 0.0, 0.8333, 0.2708], ["H", 1.0, 0.3333, 0.2708], ["Hf", 0.1736, 0.4758, 0.7527], ["Hf", 0.6958, 0.3286, 0.7599], ["Hf", 0.188, 0.2843, 0.8794], ["O", 0.3244, 0.1605, 0.9601], ["O", 0.9692, 0.1521, 0.9053], ["Hf", 0.4788, 0.1764, 0.6988], ["Si", 0.529, 0.0809, 0.8826], ["O", 0.0128, 0.8492, 0.9089], ["Hf", 0.1239, 0.9557, 0.6957], ["N", 0.1772, 0.836, 0.9527], ["O", 0.5527, 0.7251, 0.8444], ["O", 0.2397, 0.679, 0.7758], ["O", 0.8348, 0.3484, 0.9142], ["O", 0.5343, 0.2132, 0.7922], ["Si", 0.2576, 0.5918, 0.8911], ["O", 0.0131, 0.5174, 0.9569], ["O", 0.305, 0.6545, 0.6722], ["N", 0.6284, 0.8387, 0.6752], ["O", 0.0223, 0.3533, 0.7172], ["O", 0.8749, 0.9278, 0.789], ["O", 0.3347, 0.6873, 0.9627], ["Si", 0.6017, 0.8534, 0.7537], ["O", 0.2692, 0.4871, 0.7963], ["O", 0.5986, 0.7116, 0.7422], ["O", 0.8685, 0.1814, 0.6769], ["O", 0.4089, 0.6983, 0.9066], ["O", 0.5041, 0.293, 0.7387], ["O", 0.8441, 0.9434, 0.8621], ["O", 0.7424, 0.0596, 0.8282], ["Si", 0.1629, 0.6611, 0.6844], ["O", 0.7481, 0.2066, 0.7842], ["Hf", 0.4713, 0.6549, 0.6991], ["Hf", 0.5141, 0.4996, 0.7571], ["N", 0.9714, 0.8577, 0.7286], ["Si", 0.0961, 0.6475, 0.7958], ["N", 0.1355, 0.0858, 0.7749], ["Hf", 0.1555, 0.0066, 0.9355], ["Hf", 0.3384, 0.1275, 0.7677], ["O", 0.2678, 0.087, 0.8182], ["Hf", 0.4985, 0.54, 0.8657], ["O", 0.4057, 0.8712, 0.8355], ["Hf", 0.2322, 0.8271, 0.8606], ["N", 0.1764, 0.6909, 0.8978], ["O", 0.6818, 0.2043, 0.7205], ["Hf", 0.8729, 0.6566, 0.7473], ["N", 0.0425, 0.2298, 0.8403], ["Hf", 0.4486, 0.3118, 0.9288], ["N", 0.0427, 0.7538, 0.7818], ["N", 0.6626, 0.062, 0.897], ["N", 0.4895, 0.8627, 0.7274], ["Hf", 0.0181, 0.3512, 0.9354], ["O", 0.5698, 0.6036, 0.7989], ["O", 0.3239, 0.1471, 0.672], ["Hf", 0.6667, 0.6321, 0.9361], ["Hf", 0.8485, 0.3721, 0.6986], ["Hf", 0.8454, 0.0049, 0.9371], ["N", 0.7246, 0.516, 0.7796], ["Hf", 0.4557, 0.2613, 0.8297], ["O", 0.6733, 0.5539, 0.7219], ["Hf", 0.7452, 0.4027, 0.8792], ["O", 0.399, 0.4332, 0.9025], ["O", 0.0478, 0.2795, 0.7765], ["N", 0.8709, 0.4823, 0.7338], ["O", 0.0611, 0.1419, 0.7133], ["N", 0.8329, 0.1602, 0.9579], ["Hf", 0.359, 0.8188, 0.9328], ["Hf", 0.1971, 0.2748, 0.806], ["Hf", 0.843, 0.1331, 0.8688], ["O", 0.5441, 0.2133, 0.9045], ["O", 0.5289, 0.0485, 0.6734], ["Hf", 0.0139, 0.6686, 0.9273], ["O", 0.3914, 0.3287, 0.7859], ["Si", 0.6966, 0.5766, 0.8129], ["O", 0.1535, 0.3274, 0.669], ["O", 0.8404, 0.6559, 0.9559], ["N", 0.6313, 0.4652, 0.8445], ["Hf", 0.9204, 0.2885, 0.8102], ["O", 0.0195, 0.5197, 0.6709], ["N", 0.1613, 0.8075, 0.6743], ["O", 0.0849, 0.873, 0.8503], ["O", 0.0142, 0.986, 0.6667], ["O", 0.6151, 0.2984, 0.9603], ["N", 0.663, 0.3671, 0.6764], ["O", 0.9913, 0.4805, 0.7926], ["O", 0.1509, 0.3373, 0.9611], ["Si", 0.6659, 0.5262, 0.6853], ["N", 0.3385, 0.3482, 0.846], ["Hf", 0.9601, 0.0163, 0.748], ["O", 0.6438, 0.4627, 0.9121], ["Hf", 0.0466, 0.9126, 0.8063], ["O", 0.8465, 0.3189, 0.852], ["N", 0.0011, 0.0078, 0.9586], ["Hf", 0.7236, 0.8622, 0.8211], ["O", 0.1614, 0.671, 0.8294], ["O", 0.7526, 0.9843, 0.7398], ["N", 0.8242, 0.7331, 0.8268], ["O", 0.3796, 0.966, 0.7793], ["O", 0.3731, 0.9574, 0.8931], ["Hf", 0.6566, 0.001, 0.699], ["Hf", 0.5552, 0.0437, 0.8089], ["O", 0.6931, 0.7035, 0.8943], ["Si", 0.0355, 0.2475, 0.6932], ["N", 0.5184, 0.528, 0.674], ["Hf", 0.881, 0.7804, 0.8712], ["N", 0.1468, 0.4251, 0.9002], ["O", 0.5039, 0.4824, 0.9593], ["O", 0.8121, 0.6481, 0.6712], ["N", 0.5413, 0.1483, 0.8485], ["N", 0.564, 0.8565, 0.7904], ["O", 0.5089, 0.9941, 0.9568], ["N", 0.3084, 0.0201, 0.7258], ["N", 0.3458, 0.4991, 0.7339], ["O", 0.3084, 0.5746, 0.8571], ["Hf", 0.3101, 0.8466, 0.7426], ["O", 0.2498, 0.1643, 0.9049], ["Hf", 0.6736, 0.1803, 0.9373], ["Hf", 0.3805, 0.6833, 0.8168], ["O", 0.1752, 0.6504, 0.7209], ["O", 0.8898, 0.6007, 0.8855], ["O", 0.6897, 0.8191, 0.9564]]}, "definitions": "The barrier for holes is the channel's valence edge less the insulator's, and that for electrons is the insulator's conduction edge less the channel's. By our own rule, the glass's valence edge passes over one filled level for every 20 anions, which in oxides usually puts it 0.2 to 0.7 eV under the highest, and with nitrogen can put it further. Its conduction edge passes over up to as many empty levels that are spread over fewer than ten atoms.", "run_times": ["r²SCAN and HSE06 on the channel's crystal (4 atoms): 11 s on 16 vCPUs (Intel Xeon).", "melt, quench and vibrations of the glass with PET-MAD, 6 runs (107 atoms): 1,680 to 2,233 s each on 4 vCPUs (AMD EPYC).", "r²SCAN relaxation of the glass in the DFT code, 6 runs (107 atoms): 261 to 727 s each on 16 vCPUs (AMD EPYC, Intel Xeon).", "levels of the glass in the DFT code, once with HSE06 and twice with dielectric-dependent PBE0, 6 runs (107 atoms): 474 to 997 s each on 16 vCPUs (AMD EPYC, Intel Xeon).", "melt and quench of the insulator on the channel with PET-MAD, 10 runs (288 atoms): 1,169 to 2,552 s each on 16 vCPUs (AMD EPYC).", "r²SCAN relaxation of the stack in the DFT code, 10 runs (378 atoms): 394 to 1,116 s each on 16 vCPUs (AMD EPYC, Intel Xeon)."]}